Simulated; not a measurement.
{"formula": "PbCl2", "space_group": "Pnma", "property": "barrier to an ion's migration", "of": {"ion": "Cl", "charge": -1, "mechanism": "interstitial", "path": "the easiest that leads in all three directions"}, "method": {"name": "r²SCAN+rVV10 in a supercell, on paths from nudged elastic bands in the learned potential PET-MAD", "program": "The DFT code, with UPET 0.3.1 and ASE 3.30 for the paths", "known_error": "For insulators' own interstitials we have compared only four barriers with measurements, and plain r²SCAN was 0.2 to 0.4 eV too low for F in three fluorites, and 0.06 for Ag in AgBr."}, "notes": ["The barrier is the least energy, above the lowest form of one isolated interstitial, at which the hops that were found join into one network in three directions. The energy to make the interstitial, its binding to other defects, and zero-point motion are left out.", "The supercell has 48 atoms and repeats every 11.8 Å, with the crystal's lattice held. The interstitial is made by adding Cl⁻, against a uniform background charge, so no polaron goes with it.", "The potential's own figures, the hops' lengths, the neighbours at the saddle and the size corrections come from structures that the learned potential PET-MAD relaxed and DFT didn't. The potential was trained on r²SCAN, and has no notion of charge.", "Each energy has its own size correction, for the strain between the defect and its periodic copies, which the potential finds in a cell of 288 atoms. By a sum over point charges, the charge's interaction with its copies makes the barrier too high by about 0.4 eV divided by the static permittivity, which wasn't calculated.", "An element's sites are numbered in the order in which the structure lists them.", "The search follows a limited number of forms and hops, and can miss a lower path.", "Fixed settings of the search for hops, unless a run says otherwise: BFGS relaxes the defect's forms to 0.015 eV/Å or for 150 steps, whichever comes first. Each hop is first relaxed halfway along, in up to 5 of the roomiest ways past the atoms in between. Only hops that may bear on a barrier, and a few more, get a band, by one of those ways. Another way gets one only if its middle lies below that band's top, so a lower way can be missed. A band starts with 5 to 9 images between its ends, and has springs of 1 eV/Å² and the improved tangent. FIRE moves it to 0.3 eV/Å or for 25 steps, and then, with its top image climbing and looser limits for the others, to 0.04 eV/Å or for 80 steps. A band that passes a resting place is split there. A top image that hasn't settled is then moved on its own, by BFGS. A hop is given up if its ends relax to other places, if over 0.12 eV/Å is left on its top image, or if an atom jumps over 2.2 Å between images. In a larger cell BFGS relaxes each form and saddle to 0.01 eV/Å or for 110 steps, with a saddle kept from moving along its unstable mode, or along its band if none is found. It counts as lost there if its fastest atom's distance to one of its 4 nearest neighbours changes by over 0.3 Å. Any band still running 120 minutes into the search is stopped, and so is any relaxation at 180 minutes.", "Fixed settings of the denser bands in PET-MAD: up to 12 hops that still have no saddle, and may decide the easiest path or the barrier that was asked for, get such bands from two starts, and keep the lower. Those have 7 to 35 images between their ends, whatever number the run has set, and springs of 5 eV/Å². FIRE moves them whole for up to 250 steps, and only then do their top images climb, by BFGS. They are given up 220 minutes into the search, and in this potential the search's other two limits on time are 180 minutes longer than usual.", "Fixed settings of DFT's correction of a hop: it takes up to 10 quasi-Newton steps, which start from the potential's force constants and move no atom over 0.2 Å. They end once the next is predicted to change the energy by under 0.02 eV, or 0.06 after the last that is allowed, and that change is added. A saddle whose first forces reach 0.15 eV/Å (rms) is also tested by a step off it, if any step is left.", "The values leave out spin–orbit coupling.", "The remaining notes are on the crystal's structure and ground state.", "Without spin–orbit coupling, the gap in r²SCAN+rVV10 of a halide of Tl or Pb is typically about 10% too narrow.", "With spin–orbit coupling a gap in r²SCAN+rVV10 is usually too narrow, so it needn't be nearer the real one than the gap without."], "caution": "Some of these results are doubtful; see the notes after them.", "values": {"barrier_in_all_three_directions_eV": 0.33, "hops_calculated_in_DFT": [{"between": "form B and form C", "atoms_move_by_Å": [2.89, 1.92, 1.74, 1.03, 0.76], "saddle_above_the_lowest_form_eV": 0.33}, {"between": "form B and form C", "atoms_move_by_Å": [2.74, 1.32, 1.12, 1.03, 0.76], "saddle_above_the_lowest_form_eV": 0.39}, {"between": "form B and form C", "atoms_move_in_step": false, "atoms_move_by_Å": [2.87, 1.32, 1.12, 1.03, 0.76], "saddle_above_the_lowest_form_eV": 0.4}], "energy_above_the_lowest_form_eV": {"form A": 0.0, "form B": 0.07, "form C": 0.07}, "neighbours_of_the_ion_that_moves_farthest": {"at_the_limiting_saddle": "2 Pb at 2.73 to 2.76 Å and 4 Cl at 3.09 to 3.37 Å", "nearest_other_atom_there": "Pb at 3.49 Å", "nearest_Pb_there_had_they_not_moved": "2.35 to 2.60 Å"}, "size_correction_in_the_barrier_eV": 0.04, "by_the_learned_potential_alone": {"barrier_in_all_three_directions_eV": 0.34, "energies_along_the_limiting_hop_without_size_correction_eV": [0.0, 0.2, 0.26, 0.27, 0.28, 0.3, 0.28, 0.23, 0.2], "limiting_hop_bows_by_Å": 0.8}}, "structure": {"cell": {"a": 7.564, "b": 4.52, "c": 9.05}, "sites": [["Pb", "4c", 0.2382, 0.25, 0.0966], ["Cl", "4c", 0.0207, 0.25, 0.8382], ["Cl", "4c", 0.1422, 0.25, 0.4247]], "relaxed_in": "r²SCAN+rVV10", "starting_structure": "a measured one from the Crystallography Open Database"}, "ground_state": {"method": "r²SCAN+rVV10", "program": "dft", "energy_above_hull_meV_per_atom": 0, "magnetic_order": "none"}, "notes_on_the_results": {"notes": ["As the potential relaxes it, without DFT, the interstitial can rest in several forms. Form A is a pair of Cl atoms 3.00 Å apart, in place of one on a site of Cl1. Form B, which is 0.06 eV higher, is spread out, with 3 Cl atoms off their sites in place of 2, whose sites span 3.51 Å. Form C, which is 0.11 eV higher, is spread out, with 3 Cl atoms off their sites in place of 2, whose sites span 3.58 Å.", "The path passes a resting place that DFT didn't calculate, and that the potential, on a structure that it alone relaxed, puts within 0.09 eV of the lowest form. If DFT had it lower than that form, the barrier would be higher by the difference. For the lowest interstitial, the limiting saddle, the other forms and the other saddles, DFT's energy is that of a structure which the potential relaxed and DFT didn't, since DFT's forces on it were already small. The path also needs 3 other kinds of hop, with lower saddles, which this calculation left to the potential.", "On the potential's interstitial and saddle, r²SCAN+rVV10 found forces of 0.04 eV/Å (rms), for which the change from relaxing, under 0.02 eV, was only estimated.", "Of 40 candidate hops, the potential has a finished band for 15. The search dropped 4 of the 40 beforehand, for lying over about 5 eV halfway or for sliding to another resting place. With no correction for the cell's size, it has the limiting hop's top at 0.30 eV. The lowest hops that this calculation left to the potential are one from form A to form C, in which 3 atoms move together, by 1.12, 0.97 and 0.84 Å, with its top at 0.19 eV; one from form B to form C, in which 4 atoms move together, by 1.74, 1.45, 0.99 and 0.76 Å, at 0.19 eV; one from form A to form B, in which 4 atoms move together, by 2.41, 1.82, 1.74 and 1.09 Å, at 0.19 eV. Those with no finished band include one from form A to form B, of 1.03 Å, whose roughly relaxed middle lies at 0.07 eV.", "No barrier is given for the easiest path, since one candidate hop's saddle wasn't reached or wasn't sought, and the learned potential's rough energy halfway along it, 0.07 eV in this supercell, leaves open that this hop gives a lower path, once 0.05 eV is allowed for that energy's error.", "To the potential this lattice is squeezed, with a mean pressure of 1.2 GPa, which can shift its own values.", "In the supercell the potential has 0.21 eV for the saddle that limits its own easiest path, and on the same structures, with no atom moved, a second potential, PET-OMat, has 0.18 eV."]}, "run_times": {"this_property": ["The learned potential PET-MAD, relaxations and nudged elastic bands for an interstitial's hops, then single points of the smaller cell in PET-OMat (49 atoms, at least 15 paths, minima and saddles relaxed again with 289 atoms): 11 min on 16 vCPUs (AMD EPYC).", "The learned potential PET-MAD, finite-difference Hessian to precondition DFT's steps, 6 runs (49 atoms): 32 to 51 s each on 4 vCPUs (AMD EPYC), summing to 4.2 min.", "r²SCAN+rVV10 single point, 6 runs (49 atoms, 1 k-point, charged cell): 9 to 10 s each on 4 vCPUs (AMD EPYC), summing to 59 s.", "Together these used 3.2 vCPU-hours."]}}